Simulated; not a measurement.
{"formula": "GeSb2Te4", "space_group": "R-3m", "property": "effective masses", "method": {"name": "HSE06 with spin–orbit coupling and without phonons, as the bare bands' conductivity masses, averaged over each edge's carriers at 300 K", "program": "dft"}, "notes": ["Coordinates of k are in the reciprocal axes of the conventional cell.", "The remaining notes are on the crystal's structure and ground state.", "Without spin–orbit coupling, a narrow gap in r²SCAN+rVV10 of a compound of Sb, Te, Hg or Tl can be too wide as well as too narrow.", "With spin–orbit coupling a gap in r²SCAN+rVV10 is usually too narrow, so it needn't be nearer the real one than the gap without."], "caution": "Some of these results are doubtful; see the notes after them.", "structure": {"cell": {"a": 4.26, "c": 41.376}, "sites": [["Ge", "3a", 0, 0, 0], ["Sb", "6c", 0, 0, 0.4224], ["Te", "6c", 0, 0, 0.1302], ["Te", "6c", 0, 0, 0.2928]], "relaxed_in": "r²SCAN+rVV10", "starting_structure": "a calculated one from the Alexandria database"}, "values": {"electron_mass_mₑ": 0.1, "electron_mass_in_the_lightest_direction_mₑ": 0.069, "electron_mass_in_the_heaviest_direction_mₑ": 1.0, "electron_density_of_states_mass_mₑ": 0.14, "effective_density_of_conduction_states_at_300_K_per_cm3": 1.3e+18, "hole_mass_mₑ": 0.086, "hole_mass_in_the_lightest_direction_mₑ": 0.06, "hole_mass_in_the_heaviest_direction_mₑ": 0.62, "hole_density_of_states_mass_mₑ": 0.1, "effective_density_of_valence_states_at_300_K_per_cm3": 8.3e+17}, "ground_state": {"method": "r²SCAN+rVV10", "program": "dft", "energy_above_hull_meV_per_atom": 8, "magnetic_order": "none"}, "notes_on_the_results": {"notes": ["Electrons at 300 K, from the DFT code's levels in HSE06, with spin–orbit coupling. The sums are on a k-mesh of 120,000 points, which is filled where there are carriers. HSE06's levels were found at 233 distinct points, and give a gap of 0.18 eV. The electrons lie in one valley at the zone-boundary point k = (0, 0, 1.5).", "Over all their valleys, the conductivity mass is 0.069 mₑ in the ab plane and 1.00 along c, with a harmonic mean of 0.10. The density-of-states mass is 0.14 mₑ, and so the complexity factor is 1.6, which is that mass over the conductivity mass's harmonic mean in all three directions, both unrounded, to the power 3/2. Among the calculated states within 0.1 eV of the edge, the next band lies at least 0.42 eV higher at the same wavevector.", "The least direct gap is only 0.18 eV. Light masses often go nearly as that gap, and then share HSE06's error in it. Their mean at 300 K can be well above the mass at the edge itself.", "Holes at 300 K, from the DFT code's levels in HSE06, with spin–orbit coupling. The sums are on a k-mesh of 202,248 points, which is filled where there are carriers. HSE06's levels were found at 236 distinct points, and give a gap of 0.18 eV. The holes lie in one valley at the zone-boundary point k = (0, 0, 1.5). Another maximum is 0.22 eV further from the gap, in six valleys near k = (0.2, 0, 1.1).", "Over all their valleys, the conductivity mass is 0.060 mₑ in the ab plane and 0.62 along c, with a harmonic mean of 0.086. The density-of-states mass is 0.10 mₑ, and so the complexity factor is 1.3, which is that mass over the conductivity mass's harmonic mean in all three directions, both unrounded, to the power 3/2. Among the calculated states within 0.1 eV of the edge, the next band lies at least 0.86 eV lower at the same wavevector."], "on_the_method": {"known_error": "We have no test on so narrow a gap, and in our tests on 15 crystals without moments and with gaps over 1 eV, HSE06's electron masses were typically 10% from the measured ones, while holes' are less sure."}}, "run_times": {"this_property": ["HSE06 single point with band energies (7 atoms, 100 k-points, bands at 8 k-points): 2.6 min on 16 vCPUs (Intel Xeon).", "r²SCAN single point with band energies, 2 runs (7 atoms, 49 k-points, bands at 60 k-points): 11 to 12 s each on 4 vCPUs (Intel Xeon).", "r²SCAN+SOC single point with band energies, 2 runs (7 atoms, 49 k-points, bands at 60 k-points): 54 s to 1.8 min each on 16 vCPUs (Intel Xeon).", "HSE06+SOC single point with band energies, 50 runs (7 atoms, 49 k-points): from 2.3 min (bands at 2 k-points) to 22 min (bands at 14 k-points) on 16 vCPUs, summing to 8.2 h.", "Together these used 133 vCPU-hours."]}}